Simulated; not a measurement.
{"formula": "C4H8BF4LiO", "space_group": "P2_1/c", "property": "one free layer's structure and bands, and the energy to peel it off the crystal", "method": {"name": "r²SCAN+rVV10, with HSE06 for the gap that is marked so", "program": "dft", "known_error": "In our tests its exfoliation energies lay within the wide scatter of measurements for three crystals and 35% under the one measurement for a fourth, the gaps of 11 monolayers were on average a fifth narrower than tunnelling spectra give on a substrate (which itself narrows them), and the ionisation energies of three dichalcogenides were within 0.15 eV of the usual values on a substrate, so that with the narrow gaps their affinities came out 0.4 to 0.6 eV too large, while wide-gap BN's ionisation energy was 1.5 eV too small. Those tests were all without HSE06."}, "notes": ["The layer's values leave out spin–orbit coupling.", "The shortest contact between the crystal's layers is H–H.", "The layer was relaxed with about 14 Å of vacuum between its images, keeping its symmetry, and wasn't tested for distortions or unstable vibrations. Its cell is converged to about 0.3% by its stress, with any steps made between relaxations in fixed cells.", "The space group and the ground state are the bulk crystal's, as are the sizes of the errors in the later notes, though their warnings about the method hold for the layer too.", "The remaining notes are on the crystal's structure and ground state.", "The gap in r²SCAN+rVV10 is typically 20 to 30% too narrow, by our tests."], "caution": "Some of these results are doubtful; see the notes after them.", "structure": {"free_layer": {"layer_group_in_its_standard_setting": "p2_1/b11", "cell": {"a": 9.048, "b": 9.707, "gamma": 90.0}, "columns": ["element", "x", "y", "height_Å"], "atoms": [["Li", 0.1701, 0.6493, -0.238], ["Li", 0.3299, 0.1493, -0.238], ["Li", 0.6701, 0.8507, 0.238], ["Li", 0.8299, 0.3507, 0.238], ["H", 0.126, 0.922, -4.138], ["H", 0.374, 0.422, -4.138], ["H", 0.1479, 0.5062, -3.309], ["H", 0.3521, 0.0062, -3.309], ["H", 0.0664, 0.1788, -3.03], ["H", 0.4336, 0.6788, -3.03], ["H", 0.1383, 0.7921, -2.906], ["H", 0.3617, 0.2921, -2.906], ["H", 0.5931, 0.4736, -2.855], ["H", 0.9069, 0.9736, -2.855], ["H", 0.1631, 0.4081, -1.816], ["H", 0.3369, 0.9081, -1.816], ["H", 0.5067, 0.4255, -1.338], ["H", 0.9933, 0.9255, -1.338], ["H", 0.0252, 0.1748, -1.287], ["H", 0.4748, 0.6748, -1.287], ["H", 0.5252, 0.3252, 1.287], ["H", 0.9748, 0.8252, 1.287], ["H", 0.0067, 0.0745, 1.338], ["H", 0.4933, 0.5745, 1.338], ["H", 0.6631, 0.0919, 1.816], ["H", 0.8369, 0.5919, 1.816], ["H", 0.0931, 0.0264, 2.855], ["H", 0.4069, 0.5264, 2.855], ["H", 0.6383, 0.7079, 2.906], ["H", 0.8617, 0.2079, 2.906], ["H", 0.5664, 0.3212, 3.03], ["H", 0.9336, 0.8212, 3.03], ["H", 0.6479, 0.9938, 3.309], ["H", 0.8521, 0.4938, 3.309], ["H", 0.626, 0.578, 4.138], ["H", 0.874, 0.078, 4.138], ["B", 0.662, 0.1247, -1.24], ["B", 0.838, 0.6247, -1.24], ["B", 0.162, 0.3753, 1.24], ["B", 0.338, 0.8753, 1.24], ["C", 0.1368, 0.903, -3.067], ["C", 0.3632, 0.403, -3.067], ["C", 0.2236, 0.4728, -2.521], ["C", 0.2764, 0.9728, -2.521], ["C", 0.011, 0.9742, -2.309], ["C", 0.489, 0.4742, -2.309], ["C", 0.0735, 0.1172, -2.111], ["C", 0.4265, 0.6172, -2.111], ["C", 0.5735, 0.3828, 2.111], ["C", 0.9265, 0.8828, 2.111], ["C", 0.511, 0.5258, 2.309], ["C", 0.989, 0.0258, 2.309], ["C", 0.7236, 0.0272, 2.521], ["C", 0.7764, 0.5272, 2.521], ["C", 0.6368, 0.597, 3.067], ["C", 0.8632, 0.097, 3.067], ["O", 0.2267, 0.0932, -1.788], ["O", 0.2733, 0.5932, -1.788], ["O", 0.7267, 0.4068, 1.788], ["O", 0.7733, 0.9068, 1.788], ["F", 0.6835, 0.1655, -2.525], ["F", 0.8165, 0.6655, -2.525], ["F", 0.6657, 0.98, -1.119], ["F", 0.8343, 0.4801, -1.119], ["F", 0.5239, 0.1714, -0.749], ["F", 0.9761, 0.6714, -0.749], ["F", 0.7278, 0.6798, -0.381], ["F", 0.7722, 0.1798, -0.381], ["F", 0.2278, 0.8202, 0.381], ["F", 0.2722, 0.3202, 0.381], ["F", 0.0239, 0.3286, 0.749], ["F", 0.4761, 0.8286, 0.749], ["F", 0.1657, 0.5199, 1.119], ["F", 0.3343, 0.0199, 1.119], ["F", 0.1835, 0.3345, 2.525], ["F", 0.3165, 0.8345, 2.525]], "relaxed_in": "r²SCAN+rVV10"}, "bulk_crystal": {"cell": {"a": 8.359, "b": 8.976, "c": 9.635, "beta": 110.21}, "sites": [["Li", "4e", 0.0401, 0.1616, 0.3565], ["H", "4e", 0.1587, 0.0329, 0.8827], ["H", "4e", 0.3812, 0.0679, 0.9296], ["H", "4e", 0.2412, 0.1532, 0.663], ["H", "4e", 0.1884, 0.4887, 0.6425], ["H", "4e", 0.4267, 0.1274, 0.6142], ["H", "4e", 0.3744, 0.5809, 0.641], ["H", "4e", 0.409, 0.1588, 0.3241], ["H", "4e", 0.4539, 0.6442, 0.2798], ["B", "4e", 0.1515, 0.6779, 0.9299], ["C", "4e", 0.2706, 0.0818, 0.965], ["C", "4e", 0.3325, 0.2082, 0.6218], ["C", "4e", 0.3075, 0.0255, 0.121], ["C", "4e", 0.4131, 0.1539, 0.2124], ["O", "4e", 0.2377, 0.2385, 0.9734], ["F", "4e", 0.0364, 0.7152, 0.3411], ["F", "4e", 0.0966, 0.5368, 0.866], ["F", "4e", 0.1387, 0.6803, 0.0718], ["F", "4e", 0.3142, 0.707, 0.9362]], "relaxed_in": "r²SCAN+rVV10", "starting_structure": "one from the Crystallography Open Database, whose cell is measured, but whose atoms' places may be assumed or poorly refined"}}, "values": {"exfoliation_energy_meV_per_Å2": 13.3, "exfoliation_energy_meV_per_atom": 15, "layer_band_gap_eV": 6.35, "layer_gap_is_direct": null, "layer_least_direct_gap_eV": 6.36, "layer_least_direct_gap_at": "Γ", "layer_band_gap_hse06_eV": 7.02, "layer_ionisation_energy_eV": 6.73, "layer_electron_affinity_eV": 0.38, "layer_magnetic_order": "none", "layer_thickness_between_outermost_nuclei_Å": 8.28, "layer_strain_when_freed_percent": {"least": 0.7, "greatest": 0.8}, "layer_spacing_in_the_crystal_Å": 7.84, "shortest_contact_between_layers_Å": 2.33}, "ground_state": {"method": "r²SCAN+rVV10", "program": "dft", "energy_above_hull_meV_per_atom": 101, "magnetic_order": "none"}, "notes_on_the_results": {"notes": ["The layer's gap comes out indirect, with its valence top at S and its conduction bottom at Γ, but by under 0.1 eV, too little for the method to settle.", "In HSE06, by the DFT code, at the same positions and without spin–orbit coupling, the layer's gap is 7.02 eV, direct or nearly so. The crystal's gap in HSE06 is 7.56 eV.", "The lowest empty level lies so near the vacuum's that it may be a diffuse state, which spreads out from the layer's faces. Its depth, and so the gap and the affinity, can depend much on the functional.", "The remaining notes are on the crystal's structure and ground state.", "The crystal's relaxation moved far from the starting structure."]}, "run_times": {"this_property": ["r²SCAN+rVV10 single point, 11 runs (76 atoms): from 9 s (36 k-points) to 29 s (9 k-points, cell with vacuum) on 16 vCPUs, summing to 3.2 min.", "r²SCAN+rVV10 relaxation in a fixed cell, 12 runs (76 atoms): from 25 s (9 k-points, cell with vacuum, 5 steps) to 82 s (36 k-points, 19 steps) on 16 vCPUs (Intel Xeon), summing to 11 min.", "r²SCAN+rVV10 single point with band energies, 2 runs (76 atoms, 9 k-points, cell with vacuum): 37 s (bands at 27 k-points) and 93 s (bands at 22 k-points) on 16 vCPUs.", "HSE06 single point with band energies (76 atoms, 4 k-points, bands at 1 k-point, cell with vacuum): 47 s on 32 vCPUs (Intel Xeon).", "HSE06 single point (76 atoms, 12 k-points): 38 s on 32 vCPUs (AMD EPYC).", "Together these used 5.1 vCPU-hours."]}}